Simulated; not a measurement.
{"formula": "HgCdO2", "space_group": "C2/m", "property": "surface energy and band edges", "of": {"face": "(1 0 0)", "termination": "O, with HgCd at 0.77 Å beneath it as cut"}, "method": {"name": "r²SCAN on a slab, with HSE06 for the band edges that are marked so", "program": "dft", "known_error": "In our tests on ten faces, ionisation energies were on average 0.4 eV off in HSE06 and 0.8 in r²SCAN, and up to 1.1 and 1.7 too low (MgO), and seven faces' affinities 0.3 and 0.4 eV off on average, and up to 0.9 and 1.2; the surface energy is untested."}, "notes": ["The band edges are the crystal's own, and leave out the face's states in the gap.", "The cut breaks 9.1 Cd–O (2.32 Å) bonds per nm², for the two new faces together.", "The slab is bare and stoichiometric. A learned potential (PET-OMat) chose its cut and starting positions, from which r²SCAN relaxed it, with its middle held. A reconstruction may have been missed.", "The values leave out spin–orbit coupling.", "The remaining notes are on the crystal's structure and ground state.", "The gap of an oxide of Zn, Cd, In or tetravalent Sn in r²SCAN is often half the real one."], "structure": {"cell": {"a": 6.043, "b": 3.476, "c": 6.297, "beta": 101.27}, "sites": [["Hg", "2a", 0, 0, 0], ["Cd", "2d", 0, 0.5, 0.5], ["O", "4i", 0.129, 0, 0.3139]], "relaxed_in": "r²SCAN", "starting_structure": "a calculated one from the Materials Project", "slab": {"atoms": 32, "thickness_A": 23.7, "surface_cell": {"a": 3.48, "b": 6.3, "gamma": 90.0}}}, "values": {"surface_energy_J_per_m2": 0.46, "ionisation_energy_eV": 5.95, "electron_affinity_eV": 5.01, "ionisation_energy_hse06_eV": 6.63, "electron_affinity_hse06_eV": 4.7, "gap_at_face_eV": 0.57, "filled_surface_states_above_valence_top_eV": 0.38, "tensile_surface_stress_averaged_over_directions_N_per_m": -0.2, "outer_atoms_move_out_from_slab_middle_A": {"O": -0.07}}, "ground_state": {"method": "r²SCAN", "program": "dft", "energy_above_hull_meV_per_atom": 0, "magnetic_order": "none"}, "run_times": {"this_property": ["The learned potential PET-OMat, screening and relaxations of candidate slabs, 3 runs (at most 128 atoms): from 30 s (1 face) to 4.9 min (15 faces) on 16 vCPUs, summing to 6.3 min.", "r²SCAN relaxation in a fixed cell, 6 runs (cell with vacuum): from 43 s (24 atoms, 28 k-points, 4 steps) to 1.8 min (28 atoms, 16 k-points, 4 steps) on 16 vCPUs, summing to 7.5 min.", "r²SCAN single point, 6 runs (cell with vacuum): from 21 s (28 atoms, 25 k-points) to 61 s (32 atoms, 45 k-points) on 16 vCPUs, summing to 4.5 min.", "r²SCAN single point, 6 runs: from 14 s (4 atoms, 540 k-points) to 48 s (28 atoms, 9 k-points, cell with vacuum) on 4 vCPUs, summing to 2.9 min.", "r²SCAN single point with band energies, 3 runs (cell with vacuum): from 64 s (32 atoms, 45 k-points, bands at 28 k-points) to 1.9 min (40 atoms, 25 k-points, bands at 20 k-points) on 16 vCPUs (Intel Xeon), summing to 4.7 min.", "r²SCAN single point with band energies, 2 runs (4 atoms, bands at 1 k-point): 6 s (240 k-points) and 6 s (288 k-points) on 4 vCPUs (Intel Xeon).", "HSE06 single point with band energies (4 atoms, 240 k-points, bands at 1 k-point): 42 s on 16 vCPUs (Intel Xeon).", "HSE06 single point, 3 runs (cell with vacuum): from 5.2 min (24 atoms, 15 k-points) to 7.9 min (28 atoms, 9 k-points) on 16 vCPUs (Intel Xeon), summing to 20 min.", "Together these used 12 vCPU-hours.", "These runs were for 3 cuts of its faces together."]}}